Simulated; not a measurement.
{"formula": "InAs2Se6", "space_group": "C2/c", "property": "surface energy and work function", "of": {"face": "(0 0 1)", "termination": "AsSe, with Se at 0.54 Å beneath it as cut"}, "method": {"name": "r²SCAN+rVV10 on a slab", "program": "dft", "known_error": "In our r²SCAN tests, work functions were 0.2 eV too low on average and up to 0.7 (37 faces of 16 crystals), and five elements' mean surface energies within 21% of measurement; compounds' are untested."}, "notes": ["The surface stress is rough: in our test on one face of a metal, it went from 0.8 to 1.9 N/m with the mesh and the thickness.", "The cut parts a slightly buckled plane of atoms, and a face that ends in the whole plane can have very different values.", "The cut breaks 4.8 As–Se (2.37 to 2.38 Å), 2.4 In–Se (2.61 Å) and 1.2 Se–Se (2.27 Å) bonds per nm², for the two new faces together.", "The slab is bare and stoichiometric. A learned potential (PET-OMat) chose its cut and starting positions, from which r²SCAN+rVV10 relaxed it, with its middle held. A reconstruction may have been missed, and no other thickness was tried."], "caution": "Some of these results are doubtful; see the notes after them.", "structure": {"cell": {"a": 13.681, "b": 12.244, "c": 7.869, "beta": 123.3}, "sites": [["In", "4e", 0, 0.1503, 0.25], ["As", "8f", 0.1968, 0.4039, 0.4884], ["Se", "8f", 0.0636, 0.4476, 0.9856], ["Se", "8f", 0.1388, 0.2501, 0.5955], ["Se", "8f", 0.1415, 0.0445, 0.1855]], "relaxed_in": "r²SCAN+rVV10", "starting_structure": "a calculated one from the Alexandria database", "slab": {"atoms": 36, "thickness_A": 13.2, "surface_cell": {"a": 9.18, "b": 9.18, "gamma": 83.7}}}, "values": {"surface_energy_J_per_m2": 0.15, "work_function_eV": 5.56, "tensile_surface_stress_averaged_over_directions_N_per_m": 0.1, "outer_atoms_move_out_from_slab_middle_A": {"Se": -0.08, "As": -0.71}}, "ground_state": {"method": "r²SCAN+rVV10", "program": "dft", "energy_above_hull_meV_per_atom": 109, "magnetic_order": "none"}, "notes_on_the_results": {"notes": ["Relaxing forms new Se–Se bonds of 2.33 Å in place of severed ones.", "It moves Se atoms by up to 3.0 Å, so the values are of a face that has rearranged, and may no longer end as it was cut.", "The atoms of so soft a crystal can stay where the learned potential left them, with forces under the limit, so the outer atoms' moves are unsure.", "The remaining notes are on the crystal's structure and ground state.", "The crystal's relaxation moved far from the starting structure.", "The ground state's bands, in r²SCAN+rVV10, touch or overlap only slightly, and that functional can close a real gap."]}, "run_times": {"this_property": ["The learned potential PET-OMat, first guess at the structure, which DFT may not use (18 atoms): 14 s on 4 vCPUs (AMD EPYC).", "The learned potential PET-OMat, screening and relaxations of candidate slabs, 4 runs (at most 128 atoms): from 75 s (1 face) to 13 min (14 faces) on 16 vCPUs (AMD EPYC), summing to 18 min.", "r²SCAN+rVV10 relaxation in a fixed cell, 4 runs (36 atoms, cell with vacuum): from 85 s (16 k-points, 8 steps) to 5.0 min (20 k-points, 20 steps) on 16 vCPUs (AMD EPYC), summing to 11 min.", "r²SCAN+rVV10 single point, 7 runs: from 39 s (18 atoms, 360 k-points) to 94 s (36 atoms, 42 k-points, cell with vacuum) on 16 vCPUs (AMD EPYC), summing to 7.4 min.", "r²SCAN+rVV10 single point with band energies (36 atoms, 36 k-points, bands at 14 k-points, cell with vacuum): 84 s on 16 vCPUs (AMD EPYC).", "Together these used 10 vCPU-hours.", "These runs were for 4 cuts of its faces together."]}}